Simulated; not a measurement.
{"formula": "Ba2MgAs2", "space_group": "Cmc2_1", "property": "Pockels effect", "method": {"name": "r²SCAN perturbation theory for χ⁽²⁾, the Raman tensors and the Born charges, and r²SCAN+rVV10 finite displacements for the vibrations at Γ, in a clamped cell at 0 K and at low optical frequency", "program": "The DFT code, with our own scripts for combining those by Veithen, Gonze and Ghosez's formula", "known_error": "In our tests on three crystals whose gaps in r²SCAN are under 1.5 eV, CdSe's r was 0.9 times the measured one, GaAs's 1.4 times, and CuCl's had the wrong sign."}, "notes": ["r is in Voigt's notation, with x, y and z along a, b and c. Symmetry gives the entries that aren't listed, and all change sign in the inverted crystal.", "Each largest value is over all polarisations of the light and directions of the field. The field's sense, which isn't given, is the one that makes r positive, and its parts' signs follow that.", "A field E changes the refractive index n by −n³rE/2.", "The remaining notes are on the crystal's structure and ground state.", "The gap in r²SCAN+rVV10 is typically 20 to 30% too narrow, by our tests."], "values": {"largest_r_pm_per_V": 3.63, "largest_n3r_pm_per_V": 86.1, "largest_n3r_over_the_permittivity_along_the_field_pm_per_V": 5.61, "of_the_largest_r": {"light_polarised": "along c", "field": "along c", "electrons_part_pm_per_V": 1.13, "ions_part_pm_per_V": 2.49, "clamped_permittivity_along_the_field": 15.3, "vibrations_that_give_most": [{"frequency_cm-1": 118, "part_pm_per_V": 1.43, "kinetic_energy": "59% on As and 38% on Ba"}, {"frequency_cm-1": 128, "part_pm_per_V": 0.68, "kinetic_energy": "62% on As, 26% on Ba and 12% on Mg"}, {"frequency_cm-1": 171, "part_pm_per_V": 0.51, "kinetic_energy": "74% on Mg and 25% on As"}]}, "r_pm_per_V": {"r33": -3.63, "r23": 2.06, "r42": 1.92, "r13": 1.46, "r51": 1.14}, "electrons_parts_pm_per_V": {"r33": -1.13, "r23": 0.5, "r42": 0.47, "r13": 0.72, "r51": 0.7}, "ions_parts_pm_per_V": {"r33": -2.49, "r23": 1.55, "r42": 1.45, "r13": 0.75, "r51": 0.44}, "refractive_indices_for_light_polarised": {"along a": 2.85, "along b": 2.773, "along c": 2.873}}, "structure": {"cell": {"a": 4.58, "b": 17.3, "c": 8.138}, "sites": [["Ba", "4a", 0, 0.0422, 0], ["Ba", "4a", 0, 0.2037, 0.3275], ["Mg", "4a", 0, 0.4072, 0.1411], ["As", "4a", 0, 0.168, 0.7135], ["As", "4a", 0, 0.4437, 0.8031]], "relaxed_in": "r²SCAN+rVV10", "starting_structure": "a calculated one from the Open Quantum Materials Database"}, "ground_state": {"method": "r²SCAN+rVV10", "program": "dft", "energy_above_hull_meV_per_atom": 0, "magnetic_order": "none"}, "notes_on_the_results": {"notes": ["The electrons' response keeps r²SCAN's own gap, which is about 1.2 eV on its k-mesh, though a mesh can miss the band edges. The cell is clamped, as above its acoustic resonances, so the part that a piezoelectric strain adds is left out.", "The product n³r is largest for about the same light and field as r.", "The ratio of n³r to the clamped permittivity along the field is largest for about the same light and field as r."]}, "run_times": {"this_property": ["r²SCAN DFPT Raman tensors and χ⁽²⁾ with their ground state (10 atoms, 75 k-points, 405-point k-mesh for the density and further k-points of its own for the field's response): 8.1 min on 16 vCPUs (AMD EPYC).", "r²SCAN+rVV10 finite-difference Γ-point phonons with their ground state (10 atoms, 80 k-points): 72 s on 16 vCPUs (AMD EPYC).", "r²SCAN DFPT permittivity and Born charges with their ground state (10 atoms, 80 k-points, further k-points of its own for the field's response): 56 s on 16 vCPUs (AMD EPYC).", "Together these used 2.7 vCPU-hours."]}}